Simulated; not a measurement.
{"formula": "Sr2MgPd4Zn3", "space_group": "P-4m2", "property": "electric field gradients and quadrupole couplings", "method": {"name": "r²SCAN", "program": "our DFT code", "known_error": "In our tests on 74 crystals, 83 quadrupole couplings of various elements lay typically 10% from the measured ones, and within 25% four times in five, though small ones can be far off."}, "notes": ["The gradients are for atoms at rest. Vzz is the tensor's principal value of largest size. A coupling is the size of eQVzz/h, for the isotope's tabulated quadrupole moment Q (Stone, IAEA, INDC(NDS)-0833, 2021). A site's number counts its element's sites in the structure's order."], "caution": "Some of these results are doubtful; see the notes after them.", "values": {"sites": {"Sr": {"Vzz_1e21_V_per_m2": 0.69, "asymmetry": 0.02, "isotope": "87Sr", "quadrupole_coupling_size_MHz": 5.07, "highest_NQR_line_MHz": 0.845}, "Mg": {"Vzz_1e21_V_per_m2": 0.51, "asymmetry": 0.0, "isotope": "25Mg", "quadrupole_coupling_size_MHz": 2.44, "highest_NQR_line_MHz": 0.731}, "Pd1": {"Vzz_1e21_V_per_m2": 7.66, "asymmetry": 0.0, "isotope": "105Pd", "quadrupole_coupling_size_MHz": 122, "highest_NQR_line_MHz": 36.7}, "Pd2": {"Vzz_1e21_V_per_m2": 7.56, "asymmetry": 0.0, "isotope": "105Pd", "quadrupole_coupling_size_MHz": 121, "highest_NQR_line_MHz": 36.2}, "Pd3": {"Vzz_1e21_V_per_m2": -5.84, "asymmetry": 0.89, "isotope": "105Pd", "quadrupole_coupling_size_MHz": 93.1, "highest_NQR_line_MHz": 25.1}, "Zn1": {"Vzz_1e21_V_per_m2": 1.67, "asymmetry": 0.0, "Vzz_axis": "along c", "isotope": "67Zn", "quadrupole_coupling_size_MHz": 4.93, "highest_NQR_line_MHz": 1.48}, "Zn2": {"Vzz_1e21_V_per_m2": -4.52, "asymmetry": 0.01, "Vzz_axis": "along c (towards a neighbouring Pd)", "isotope": "67Zn", "quadrupole_coupling_size_MHz": 13.3, "highest_NQR_line_MHz": 4.0}}}, "structure": {"cell": {"a": 4.316, "c": 10.774}, "sites": [["Sr", "2g", 0, 0.5, 0.2619], ["Mg", "1a", 0, 0, 0], ["Pd", "1c", 0.5, 0.5, 0.5], ["Pd", "1d", 0, 0, 0.5], ["Pd", "2g", 0, 0.5, 0.8615], ["Zn", "1b", 0.5, 0.5, 0], ["Zn", "2g", 0, 0.5, 0.6248]], "relaxed_in": "r²SCAN", "starting_structure": "a calculated one from the Alexandria database"}, "ground_state": {"method": "r²SCAN", "program": "our DFT code", "energy_above_hull_meV_per_atom": 22, "magnetic_order": "none"}, "notes_on_the_results": {"notes": ["The gradient at Pd1, Pd2 and Pd3 is what is left of large parts that cancel. In our repeats of gradients over 0.3 × 10²¹ V/m² that passed our other checks, our DFT code's and VASP's sizes differed by over a quarter at 3 of 36 sites of Pd and 12 of 55 of Pt.", "At Sr, Mg, Pd1, Pd2 and Pd3, a coarser mesh of k-points may change the gradient by up to a quarter, or by 0.04 × 10²¹ V/m² where it is small.", "Where the asymmetry is near 1, Vzz's sign and axis say little."]}, "run_times": {"this_property": ["Our DFT code, r²SCAN single point with electric field gradients, 2 runs (10 atoms): 17 s (968 k-points) and 28 s (1,960 k-points) on 16 vCPUs (AMD EPYC)."]}}